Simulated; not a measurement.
{"formula": "Pd5Ge", "space_group": "C2/m", "property": "plasma frequency and Fermi velocity", "method": {"name": "r²SCAN", "program": "The DFT code and BoltzTraP2 26.3.1", "known_error": "In our tests on 28 metals, its plasma frequencies missed the measured ones by 13% in the median and were mostly too high, most of all in the magnets Fe and FeSn, at 1.7 and 2.6 times the measured."}, "notes": ["BoltzTraP2 interpolated the bands from 614 irreducible k-points. The sums over the Fermi surface are at 300 K, without spin–orbit coupling. The plasma frequency is Drude's, unscreened. All electrons are taken to have one mean free path λ, which isn't calculated. Correlations that make electrons heavier are left out."], "caution": "The crystal's structure or ground state is in some doubt; see the notes after the results.", "structure": {"cell": {"a": 9.028, "b": 4.262, "c": 5.405, "beta": 120.54}, "sites": [["Pd", "2a", 0, 0, 0], ["Pd", "4i", 0.309, 0, 0.6758], ["Pd", "4i", 0.3573, 0, 0.2085], ["Ge", "2c", 0, 0, 0.5]], "relaxed_in": "r²SCAN", "starting_structure": "a calculated one from the Open Quantum Materials Database"}, "values": {"plasma_frequency_eV": 5.09, "rms_fermi_velocity_1e5_m_per_s": 5.21, "resistivity_times_mean_free_path_1e-16_ohm_m2": 10.6, "lowest_plasma_frequency_eV": 4.43, "highest_plasma_frequency_eV": 5.42, "resistivity_times_mean_free_path_along_best_axis_1e-16_ohm_m2": 8.58, "resistivity_times_mean_free_path_along_worst_axis_1e-16_ohm_m2": 14.2}, "ground_state": {"method": "r²SCAN", "program": "dft", "energy_above_hull_meV_per_atom": 38, "magnetic_order": "none"}, "notes_on_the_results": {"notes": ["The plasma frequency is 5.42 eV along b, 5.35 at 25° from [101] and 4.43 at 7° from [10−1], with a root mean square of 5.09. On their own k-mesh, these sums have 0.54 states per eV and atom at the Fermi level.", "The resistivity times λ is 8.58 × 10⁻¹⁶ Ω m² along b, 10.4 at 22° from the normal to the ab plane and 14.2 along [10−1], with a harmonic mean of 10.6.", "The remaining notes are on the crystal's structure and ground state.", "The crystal's relaxation moved far from the starting structure.", "The crystal lies 38 meV per atom above another structure of this formula, one from the Materials Project in space group C2/m too but with its atoms arranged differently."]}, "run_times": {"this_property": ["r²SCAN single point with band energies (6 atoms, 480 k-points, bands at 238 k-points): 19 s on 4 vCPUs (AMD EPYC).", "r²SCAN single point with band energies, 2 runs (6 atoms, 480 k-points): 11 s (bands at 320 k-points) and 12 s (bands at 614 k-points) on 16 vCPUs (AMD EPYC).", "BoltzTraP2, band interpolation and Boltzmann transport, 2 runs (6 atoms, 5 bands): 11 s (238 irreducible k-points) and 12 s (614 irreducible k-points) on 4 vCPUs (Intel Xeon).", "Together these used 8.9 vCPU-minutes."]}}